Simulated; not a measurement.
{"formula": "Sn4OF6", "space_group": "P2_12_12_1", "property": "electronic permittivity and Born charges", "method": {"name": "HSE06 perturbation theory, with the ions held, on the structure from r²SCAN", "program": "dft", "known_error": "In our tests of HSE06 on 19 crystals without moments, the electronic permittivity was typically 2% from the measured one, and at worst 35% too low."}, "notes": ["The indices and the reflectance, at normal incidence, hold well below the gap and above the vibrations, and the polarisability is by Clausius and Mossotti's relation. A single permittivity is a mean over directions, and the single index and the reflectance follow from the mean electronic permittivity. The principal indices are listed lowest first, and the birefringence is their spread.", "Tensors have x along a and y in the plane of a and b, and a Born tensor is that of the atom at its site's listed position, with a row for each direction of the field. An element's sites are numbered in the structure's order.", "The structure's stability wasn't tested in HSE06.", "The values leave out spin–orbit coupling.", "The remaining notes are on the crystal's structure and ground state.", "The gap of a halide in r²SCAN is typically 25 to 35% too narrow, by our tests."], "caution": "Some of these results are doubtful; see the notes after them.", "structure": {"cell": {"a": 4.944, "b": 10.813, "c": 16.081}, "sites": [["Sn", "4a", 0.0374, 0.0288, 0.1911], ["Sn", "4a", 0.0357, 0.7004, 0.681], ["Sn", "4a", 0.0367, 0.9118, 0.5138], ["Sn", "4a", 0.1404, 0.3064, 0.5912], ["O", "4a", 0.1652, 0.8685, 0.6332], ["F", "4a", 0.1326, 0.7879, 0.7954], ["F", "4a", 0.1481, 0.2373, 0.9662], ["F", "4a", 0.1507, 0.5261, 0.4255], ["F", "4a", 0.153, 0.7205, 0.2978], ["F", "4a", 0.1988, 0.1209, 0.6194], ["F", "4a", 0.2284, 0.7641, 0.9644]], "relaxed_in": "r²SCAN", "starting_structure": "a calculated one from the Materials Project"}, "values": {"electronic_permittivity": 3.32, "refractive_index": 1.82, "principal_refractive_indices": [1.815, 1.82, 1.83], "birefringence": 0.014, "reflectance_below_the_gap": 0.085, "electronic_polarisability_Å3_per_formula_unit": 22.4, "electronic_permittivity_tensor": [[3.3, 0, 0], [0, 3.31, 0], [0, 0, 3.35]], "born_charges_e": [{"site": "Sn1", "mean": 2.86, "tensor": [[2.81, -0.2, -0.24], [-0.16, 3.06, -0.27], [-0.28, -0.13, 2.73]]}, {"site": "Sn2", "mean": 2.67, "tensor": [[2.4, -0.12, -0.04], [-0.17, 2.81, -0.1], [0.13, -0.12, 2.8]]}, {"site": "Sn3", "mean": 2.84, "tensor": [[2.83, -0.5, -0.2], [-0.38, 2.79, 0.05], [-0.4, -0.03, 2.9]]}, {"site": "Sn4", "mean": 3.0, "tensor": [[2.72, 0.05, -0.42], [0.22, 2.89, 0.11], [-0.32, 0.05, 3.4]]}, {"site": "O", "mean": -2.25, "tensor": [[-1.83, -0.93, -0.97], [-0.83, -2.42, 0.11], [-0.58, 0.62, -2.51]]}, {"site": "F1", "mean": -1.52, "tensor": [[-1.03, -0.02, 0.43], [-0.01, -0.99, -0.44], [0.55, -0.73, -2.56]]}, {"site": "F2", "mean": -1.55, "tensor": [[-1.35, 1.06, -0.34], [0.84, -2.02, -0.15], [-0.47, 0.04, -1.29]]}, {"site": "F3", "mean": -1.48, "tensor": [[-1.86, -0.26, -1.23], [-0.32, -0.63, -0.26], [-0.91, -0.12, -1.95]]}, {"site": "F4", "mean": -1.54, "tensor": [[-2.06, -1.22, -0.15], [-0.88, -1.87, -0.11], [-0.1, -0.07, -0.68]]}, {"site": "F5", "mean": -1.56, "tensor": [[-0.84, 0.47, -0.37], [0.48, -2.75, 0.44], [-0.28, 0.55, -1.09]]}, {"site": "F6", "mean": -1.47, "tensor": [[-1.8, 0.44, -0.85], [0.32, -0.87, 0.53], [-0.84, 0.65, -1.75]]}]}, "ground_state": {"method": "r²SCAN", "program": "dft", "energy_above_hull_meV_per_atom": 0, "magnetic_order": "none"}, "notes_on_the_results": {"notes": ["Those differ slightly, which adds to the error of any difference between the runs, and can by itself fail a check.", "The field's k-mesh was a little too coarse. So HSE06's response is corrected by two thirds of the change that r²SCAN shows from that mesh to a converged one, since HSE06's electronic permittivity changed by about that share in our tests. Uncorrected, the mean electronic permittivity is 3.29."]}, "run_times": {"this_property": ["HSE06 single point (44 atoms, 4 k-points): 39 s on 16 vCPUs (AMD EPYC).", "HSE06 DFPT permittivity and Born charges with their ground state (44 atoms, 4 k-points): 22 min on 32 vCPUs (AMD EPYC).", "r²SCAN DFPT permittivity and Born charges with their ground state (44 atoms, 4 k-points): 3.6 min on 16 vCPUs (AMD EPYC).", "r²SCAN DFPT permittivity and Born charges with their ground state (44 atoms, 16 k-points, further k-points of its own for the field's response): 63 s on 16 vCPUs (AMD EPYC).", "Together these used 13 vCPU-hours."]}}